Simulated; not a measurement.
{"formula": "Ba3Lu4O9", "space_group": "R3", "property": "phonon spectrum", "method": {"name": "harmonic phonons by finite displacements in r²SCAN", "program": "The DFT code for the forces and phonopy 4.13 for the interpolation, with our own scripts for the force constants and sums", "known_error": "In our tests of r²SCAN on insulators without moments, the highest optical frequency at Γ, without any longitudinal shift, was typically 1.3% from the measured one (91 crystals) and the entropy at 298 K 1.2% (62), with nine in ten within about 6 and 4%, but one soft polar mode was 30% too low."}, "notes": ["The force constants are from frozen waves at 4 distinct wavevectors, on a superlattice that is at least 11 Å across.", "The LO–TO splitting is from Born charges and ε∞ found by perturbation theory with r²SCAN.", "The sums over the modes are given whether or not the crystal survives to each temperature, and leave out anharmonicity and thermal expansion.", "An instability between the calculated wavevectors could be missed, as could a weak one to a uniform strain.", "The Debye temperature is that of a Debye spectrum with the same mean frequency, and can lie far from the usual one, which rests on the sound waves.", "The dispersion's lines are in the reciprocal axes of the conventional cell, and run from Γ up to the wave that doubles the primitive cell. A point with * is interpolated, which is least sure for the lowest branches, and can make a real mode imaginary. At ζ = 0 the longitudinal modes have their shift for that direction.", "Wavevectors q are in the reciprocal axes of the conventional cell.", "The remaining notes are on the crystal's structure and ground state.", "The gap in r²SCAN is typically 20 to 30% too narrow, by our tests."], "structure": {"cell": {"a": 5.999, "c": 24.866}, "sites": [["Ba", "3a", 0, 0, 0], ["Ba", "3a", 0, 0, 0.1617], ["Ba", "3a", 0, 0, 0.5829], ["Lu", "3a", 0, 0, 0.2987], ["Lu", "3a", 0, 0, 0.4233], ["Lu", "3a", 0, 0, 0.7373], ["Lu", "3a", 0, 0, 0.8623], ["O", "9b", 0.0009, 0.5412, 0.5808], ["O", "9b", 0.0137, 0.443, 0.0247], ["O", "9b", 0.1134, 0.7646, 0.4683]], "relaxed_in": "r²SCAN", "starting_structure": "a calculated one from the Materials Project"}, "values": {"has_imaginary_modes": false, "highest_frequency_cm-1": 685, "optical_frequencies_at_gamma_cm-1": [34, 75, 75, 87, 87, 107, 111, 111, 115, 123, 123, 130, 141, 146, 146, 167, 167, 178, 183, 183, 184, 196, 216, 216, 217, 237, 237, 254, 282, 282, 332, 332, 356, 356, 411, 424, 454, 454, 494, 494, 519, 519, 567, 610, 685], "frequencies_at_zone_boundary_cm-1": {"q = (0, 1/2, 1)": [22, 44, 52, 69, 73, 76, 82, 87, 98, 99, 105, 109, 130, 137, 138, 141, 144, 149, 159, 173, 182, 184, 204, 213, 218, 229, 245, 256, 262, 275, 280, 283, 298, 318, 346, 364, 388, 392, 416, 451, 494, 497, 506, 518, 569, 581, 627, 661], "q = (1/2, 0, 1/2)": [23, 50, 58, 62, 74, 82, 84, 85, 88, 102, 116, 118, 120, 123, 133, 142, 145, 155, 160, 172, 176, 188, 194, 201, 219, 236, 246, 252, 256, 262, 283, 297, 319, 324, 347, 355, 392, 400, 406, 455, 486, 494, 500, 522, 574, 581, 638, 655], "q = (0, 0, 3/2)": [39, 39, 42, 52, 52, 92, 97, 97, 99, 107, 111, 111, 121, 121, 128, 144, 154, 156, 156, 164, 164, 177, 196, 196, 214, 216, 218, 218, 228, 228, 287, 287, 320, 320, 359, 359, 405, 420, 457, 457, 459, 488, 488, 522, 522, 598, 641, 678]}, "dispersion_cm-1": {"(ζ, 0, 0)": {"ζ = 0": [0, 0, 0, 34, 75, 84, 87, 88, 107, 111, 111, 115, 123, 130, 132, 141, 146, 147, 167, 170, 178, 183, 183, 184, 196, 216, 217, 217, 237, 254, 260, 282, 324, 332, 354, 356, 376, 411, 424, 454, 494, 494, 506, 519, 567, 585, 610, 685], "ζ = 3/4*": [30, 45, 60, 66, 72, 84, 87, 90, 96, 99, 104, 115, 120, 123, 127, 143, 151, 160, 164, 168, 173, 188, 194, 197, 212, 223, 226, 238, 249, 270, 277, 290, 309, 320, 350, 367, 385, 408, 420, 454, 485, 488, 508, 522, 546, 588, 634, 669], "ζ = 3/2": [22, 44, 52, 69, 73, 76, 82, 87, 98, 99, 105, 109, 130, 137, 138, 141, 144, 149, 159, 173, 182, 184, 204, 213, 218, 229, 245, 256, 262, 275, 280, 283, 298, 318, 346, 364, 388, 392, 416, 451, 494, 497, 506, 518, 569, 581, 627, 661]}, "(ζ, ζ, 0)": {"ζ = 0": [0, 0, 0, 34, 75, 84, 87, 88, 107, 111, 111, 115, 123, 130, 132, 141, 146, 147, 167, 170, 178, 183, 183, 184, 196, 216, 217, 217, 237, 254, 260, 282, 324, 332, 354, 356, 376, 411, 424, 454, 494, 494, 506, 519, 567, 585, 610, 685], "ζ = 1/3*": [25, 57, 64, 70, 71, 74, 77, 88, 90, 101, 109, 113, 123, 128, 138, 144, 149, 158, 161, 174, 180, 195, 202, 210, 216, 229, 251, 254, 262, 276, 282, 293, 303, 318, 349, 365, 381, 394, 405, 455, 491, 501, 505, 508, 577, 581, 645, 645], "ζ = 1/2": [22, 44, 52, 69, 73, 76, 82, 87, 98, 99, 105, 109, 130, 137, 138, 141, 144, 149, 159, 173, 182, 184, 204, 213, 218, 229, 245, 256, 262, 275, 280, 283, 298, 318, 346, 364, 388, 392, 416, 451, 494, 497, 506, 518, 569, 581, 627, 661]}, "(0, 0, ζ)": {"ζ = 0": [0, 0, 0, 55, 75, 75, 87, 87, 107, 111, 111, 118, 123, 123, 130, 141, 146, 146, 167, 167, 178, 183, 183, 187, 196, 216, 216, 217, 237, 237, 282, 282, 332, 332, 356, 356, 411, 417, 454, 454, 459, 494, 494, 519, 519, 610, 619, 685], "ζ = 3/4*": [23, 23, 46, 57, 65, 65, 93, 95, 100, 110, 112, 122, 122, 122, 130, 142, 149, 153, 162, 165, 171, 180, 187, 189, 207, 214, 217, 217, 231, 238, 283, 287, 323, 329, 356, 359, 408, 418, 455, 456, 459, 489, 493, 519, 522, 602, 632, 682], "ζ = 3/2": [39, 39, 42, 52, 52, 92, 97, 97, 99, 107, 111, 111, 121, 121, 128, 144, 154, 156, 156, 164, 164, 177, 196, 196, 214, 216, 218, 218, 228, 228, 287, 287, 320, 320, 359, 359, 405, 420, 457, 457, 459, 488, 488, 522, 522, 598, 641, 678]}}, "density_of_states": {"bin_width_cm-1": 40, "percent_of_modes": [3, 10, 14, 12, 10, 8, 8, 6, 4, 5, 3, 2, 8, 1, 3, 2, 2, 0]}, "mean_frequency_cm-1": 257, "mean_frequency_by_element_cm-1": {"Ba": 96, "Lu": 145, "O": 360}, "debye_temperature_of_the_mean_frequency_K": 492, "widest_gap_cm-1": 0, "zero_point_energy_meV_per_atom": 47.7, "vibrational_free_energy_meV_per_atom": {"50 K": 47, "100 K": 44, "200 K": 28, "298 K": 4, "600 K": -111, "1000 K": -321}, "vibrational_entropy_J_per_K_mol_atoms": {"50 K": 3.3, "100 K": 9.4, "200 K": 20.0, "298 K": 27.9, "600 K": 43.9, "1000 K": 56.3}, "isochoric_heat_capacity_J_per_K_mol_atoms": {"50 K": 5.8, "100 K": 11.9, "200 K": 18.5, "298 K": 21.3, "600 K": 23.9, "1000 K": 24.5}, "isochoric_specific_heat_at_298_K_J_per_g_K": 0.271, "mean_on_site_force_constant_N_per_m": {"Ba": 97, "Lu": 271, "O": 144}, "rms_displacement_along_one_axis_at_298_K_Å": {"Ba": 0.123, "Lu": 0.066, "O": 0.1}, "rms_displacement_along_one_axis_at_0_K_Å": {"Ba": 0.042, "Lu": 0.029, "O": 0.062}, "rms_displacement_by_axis_at_298_K_Å": {"Ba": {"c": 0.167, "perpendicular to c": 0.094}, "Lu": {"c": 0.065, "perpendicular to c": 0.066}, "O": {"c": 0.094, "perpendicular to c": 0.103}}}, "ground_state": {"method": "r²SCAN", "program": "dft", "energy_above_hull_meV_per_atom": 0, "magnetic_order": "none"}, "notes_on_the_results": {"notes": ["The optical frequencies at Γ are without the shift of the longitudinal modes, which takes none above the highest.", "The zone's boundary is listed only where a wave doubles the cell. The softest mode there has 94% of its kinetic energy on Ba, and moves the atoms mostly along c. Ba moves furthest.", "The spectrum has no gap wider than 6 cm⁻¹."]}, "run_times": {"this_property": ["r²SCAN single point, 33 runs (16 atoms, 4×4×4 k-mesh): 25 to 48 s each on 4 vCPUs (AMD EPYC), summing to 20 min.", "r²SCAN single point, 112 runs (32 atoms, 32 k-points): 14 to 32 s each on 16 vCPUs (AMD EPYC), summing to 40 min.", "r²SCAN DFPT permittivity and Born charges with their ground state (16 atoms, 49 k-points, further k-points of its own for the field's response): 17 s on 16 vCPUs (AMD EPYC).", "phonopy, phonon spectrum and thermal properties from given force constants (16 atoms): 6 s on 4 vCPUs (AMD EPYC).", "phonopy, phonon density of states from given force constants (16 atoms): 4 s on 4 vCPUs (AMD EPYC).", "phonopy, phonon dispersion from given force constants (16 atoms): 1 s on 4 vCPUs (AMD EPYC).", "Together these used 12 vCPU-hours."]}}